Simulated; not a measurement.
{"formula": "La2VN2", "space_group": "C2/m", "property": "band gap", "method": {"name": "HSE06, without phonons or spin–orbit coupling", "program": "dft", "known_error": "In our tests HSE06 left no gap in two magnets that are measured to have one of about 1 eV or more."}, "notes": ["The calculation keeps the crystal's symmetry, so it could miss a gap that needs orbitals or charges to order, or atoms to pair."], "caution": "The crystal's structure or ground state is in some doubt; see the notes after the results.", "structure": {"cell": {"a": 11.24, "b": 5.416, "c": 6.717, "beta": 120.24}, "sites": [["La", "4i", 0.0395, 0, 0.2928], ["La", "4i", 0.3191, 0, 0.8707], ["V", "4i", 0.3647, 0, 0.3726], ["N", "4i", 0.1879, 0, 0.1112], ["N", "4i", 0.4963, 0, 0.7075]], "relaxed_in": "r²SCAN", "starting_structure": "a calculated one from the Alexandria database"}, "values": {"band_gap_eV": 0.0, "sizes_of_the_largest_moments_within_atomic_spheres_μB": {"V": 0.56}}, "ground_state": {"method": "r²SCAN", "program": "dft", "energy_above_hull_meV_per_atom": 55, "band_gap_eV": 0.0, "magnetic_order": "antiferromagnetic", "kind_of_order_is_decided_in_this_method": false}, "notes_on_the_results": {"notes": ["The remaining notes are on the crystal's structure and ground state.", "The magnetic order is undecided, since the lowest states are too close to rank with confidence. DFT often gives a metal weak moments that the real one lacks, so this one's may not be real."]}, "run_times": {"this_property": ["HSE06 single point with band energies (20 atoms, 50 k-points, bands at 14 k-points, spin-polarised): 1.9 min on 16 vCPUs (AMD EPYC).", "PBEsol+U single point, 3 runs (20 atoms, 9 k-points, spin-polarised): 11 s each on 4 vCPUs (AMD EPYC), summing to 33 s.", "PBEsol+U search for the lowest filling of the orbitals (20 atoms, 9 k-points, spin-polarised, light settings): 31 s on 4 vCPUs (AMD EPYC).", "PBEsol+U single point (20 atoms, 9 k-points, spin-polarised): 18 s on 4 vCPUs (AMD EPYC).", "HSE06 single point (20 atoms, 50 k-points, spin-polarised): 69 s on 16 vCPUs (AMD EPYC).", "Together these used 55 vCPU-minutes."]}}